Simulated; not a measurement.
{"formula": "Ba3Mn2WO9", "space_group": "P-3m1", "property": "magnetic moments under pressure", "method": {"name": "r²SCAN+U (U = 1.7 eV on Mn and 3 eV on W), from cells of slightly less and more volume with the shape and atoms relaxed, at 0 K", "program": "dft", "known_error": "In our tests of r²SCAN on three strongly magnetic metals, the net moment's fall with pressure was within 12% of the measured one in two of them, but three times too small in YFe₂, and in 29 crystals whose d ln m/d ln V was 1 or more, another meta-GGA found no magnetic order in half, and typically differed by a factor of two in the rest."}, "notes": ["The values leave out spin–orbit coupling.", "The remaining notes are on the crystal's structure and ground state.", "r²SCAN+U can choose the wrong magnetic order, or give one to a crystal that really has none."], "caution": "The crystal's structure or ground state is in some doubt; see the notes after the results.", "structure": {"cell": {"a": 5.703, "c": 7.02}, "sites": [["Ba", "1a", 0, 0, 0], ["Ba", "2d", "1/3", "2/3", 0.324], ["Mn", "2d", "1/3", "2/3", 0.8448], ["W", "1b", 0, 0, 0.5], ["O", "3e", 0.5, 0, 0], ["O", "6i", 0.1597, 0.8403, 0.6581]], "relaxed_in": "r²SCAN+U (U = 1.7 eV on Mn and 3 eV on W)", "starting_structure": "a calculated one from the Alexandria database"}, "values": {"log_moment_slope_with_log_volume": 0.33, "hydrostatic_bulk_modulus_GPa": 142}, "ground_state": {"method": "r²SCAN+U", "program": "dft", "energy_above_hull_meV_per_atom": 10, "magnetic_order": "ferromagnetic", "kind_of_order_is_decided_in_this_method": false}, "notes_on_the_results": {"notes": ["With 2% less and more volume (steps of 0.02 in ln V), and the shape and atoms relaxed, in the same magnetic order, the pressure changes by +3.00 and −2.70 GPa, which is a bulk modulus of 142 GPa. Each 1% of volume changes a by 0.33% and c by 0.33%.", "The integral of the spin density's size, which is 0.59 μB per atom, changes by −0.65% when squeezed and by +0.68% when stretched, so d ln m/d ln V is 0.33. The net moment doesn't change.", "The remaining notes are on the crystal's structure and ground state.", "The Mn ions lie on a symmetry axis and, by a rough count from the net moment, may have their d level partly filled, and no run started from a Jahn–Teller distortion that alternates from ion to ion. So r²SCAN+U could have missed a gap that needs such a distortion, or an order of the orbitals or charges.", "The crystal comes out as a metal with its U, which suits insulators: a U favours moments, and an order of charges or orbitals that would open a gap can be missed."]}, "run_times": {"this_property": ["r²SCAN+U relaxation in a fixed cell, 5 runs (15 atoms, 525 k-points, spin-polarised): from 25 s (3 steps) to 42 s (5 steps) on 16 vCPUs (AMD EPYC), summing to 2.7 min."]}}